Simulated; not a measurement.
{"subject": "Diffusion of one In adatom on Re(0001)", "series": ["Adatoms on Re(0001), in which the adatom changes", "In adatoms on metals' close-packed faces, in which the substrate's metal changes"], "substrate": "The cell has Re₆₄ and one adatom, in 11.01 × 11.01 Å at 60°, and is 22.2 Å high. It was cut from the hcp crystal (a = 2.752 Å in r²SCAN+rVV10, and r²SCAN+rVV10's c/a of 1.618), with close-packed rows along x, and its lowest 32 atoms are held. The clean slab was relaxed in each semilocal method, also from one random shake, which found nothing lower by over 0.02 eV. No other reconstruction was tried, whatever the real face does.", "method": {"r²SCAN+rVV10": "Plane-wave PAW in the DFT code, with a cutoff of 450 eV (the middle of a smooth one), 3 × 3 k-points centred on Γ, Gaussian smearing of 0.15 eV extrapolated to zero, and a dipole correction. Sites and saddles were run without spin, unless a test of each found a lower magnetic state. Each site and saddle is converged to 0.03 eV/Å on DFT's own forces, and each saddle's DFT curvature along its path is negative or nearly zero, unless a doubt says otherwise. Forces had an SCF tolerance of 1e-6 eV an atom, which is looser than the default. Each energy had the default, and the program's search for lower electronic states.", "PBEsol": "Converged in the same way at its own lattice constant (-0.0%), with a cutoff of 420 eV. Its points began at r²SCAN+rVV10's, and it had no search of its own for other sites or paths.", "RPBE": "Converged in the same way at its own lattice constant (+1.2%), with a cutoff of 420 eV. Its points began at r²SCAN+rVV10's, and it had no search of its own for other sites or paths.", "search": "The learned potential PET-MAD-S v1.6.0 and then PET-OMAD-S v1.0.0, corrected to this case's 15 r²SCAN+rVV10 points, proposed the structures. From 6 unlike places it found 2 sites and traced 2 paths between sites, and 5 exchanges with one surface atom, of which DFT followed the lowest if it came within about 0.6 eV of the hops. Every energy here is DFT's, but which sites a saddle joins, and the stability of each point in other directions, rest on that corrected potential. An exchange that DFT didn't follow can still end far below the adatom's lowest site.", "left_out": "The energies have no zero-point or thermal part, and no spin–orbit coupling. The cell is neutral, and the surface has no defects but those named."}, "known_errors": ["Against 87 measured barriers on flat faces, mostly of metals, r²SCAN+rVV10's median error is 26% (0.08 eV), more often too high than too low, which misses our mark of 20%. Between cases that share an adatom or a substrate and differ by over 0.1 eV, it has the right order in 169 of 186 pairs, with a mean error of 47% of the mean difference. The measurements have errors too, and those of different laboratories sometimes differ severalfold. On the 67 that all three have, the median errors are 25% in r²SCAN+rVV10, 26% in PBEsol and 19% in RPBE.", "Against 26 measured adsorption energies of metal atoms, nearly all on metals, r²SCAN+rVV10's median error is 26% (0.53 eV; always guessing the measured median gives 15%), and it binds too strongly in 21. That misses our mark of 10%.", "A harder search from other starts, begun on another potential, was made for 24 random cases of this sort. It changed none of 31 barriers by over 0.03 eV, and 2 more had a value in only one of the searches. Rearranged structures are only met by chance, and it met one over 0.1 eV below the usual search's lowest in 1 of those cases. In one its lowest site was 1.6 eV (20%) higher.", "In 15 random cases on flat metals, two more layers with a finer k-mesh and more vacuum changed barriers by a mean of 0.01 eV (2% of their mean size) and at most 0.03 eV, and adsorption energies by a mean of 0.04 eV (1% or less of their mean size) and at most 0.14 eV. In 1 case the larger cell gave no barrier. In one more the two cells' lowest sites were unlike structures, 2.8 eV apart.", "In 11 random cases on flat metals, a wider cell changed barriers by a mean of 0.01 eV (3% of their mean size) and at most 0.07 eV, and adsorption energies by a mean of 0.04 eV (1% of their mean size) and at most 0.11 eV. In one more the two cells' lowest sites were unlike structures, 1.1 eV apart."], "meanings": "An adsorption energy is from the clean slab and the free atom, and is negative where the atom binds. A barrier for hopping is the highest saddle on the lowest route that was found from the adatom's lowest site to a copy of it, less that site's energy. A structure counts as rearranged, and not as a site, if an atom of the slab has left its place, or if the adatom lies over 2 Å below where it would touch the slab from above (by covalent radii).", "energies_eV": {"barrier for hopping, in the easiest direction": {"r²SCAN+rVV10": 0.112, "PBEsol": 0.098, "RPBE": 0.071}, "adsorption energy": {"r²SCAN+rVV10": -3.372, "PBEsol": -3.345, "RPBE": -2.562}}, "agreement_between_methods": ["The barrier for hopping spans 0.041 eV among these 3 methods, or 44% of their mean size.", "The adsorption energy spans 0.810 eV among these 3 methods, or 26% of their mean size.", "They agree on the sign of each energy that more than one of them gives."], "rates_per_second": {"about": "At 25, 100, 250 and 400 °C, for crossing one copy of that saddle from the site that its barrier counts from, by transition-state theory with no tunnelling or recrossing. Every method takes r²SCAN+rVV10's prefactors, which treat the adatom alone, on a held slab, as a quantum harmonic oscillator. The prefactors haven't been checked against measurements, and an error of 0.1 eV in a barrier changes a rate 49-fold at 25 °C and 5.6-fold at 400 °C.", "hopping, in the easiest direction": {"prefactor": "1.4e12, 1.4e12, 1.4e12, 1.4e12 (from vibrations of 1.4, 1.5 and 3.4 THz at the site, and 1.6 and 3.2 THz across the saddle)", "note": "The barrier is under 3 kT from 25 °C in RPBE, and from 250 °C in r²SCAN+rVV10 and PBEsol. The motion is then no longer by separate hops, and the rate is only a scale.", "r²SCAN+rVV10": "1.8e10, 4.4e10, 1.2e11, 2.1e11", "PBEsol": "3.2e10, 6.8e10, 1.6e11, 2.6e11", "RPBE": "9.0e10, 1.6e11, 3.0e11, 4.2e11", "fastest_over_slowest": "4.9, 3.6, 2.5, 2"}}, "routes_in_r²SCAN+rVV10": {"barrier for hopping, in the easiest direction": "Routes of this height span the whole plane. On the corrected potential one of them has 2 moves, of 1.6 and 1.6 Å, and advances by (-1.4, 2.4) Å."}, "sites_and_saddles_in_r²SCAN+rVV10": {"lowest site": {"place": "an fcc hollow (above no atom of the second layer)", "nearest_neighbours_A": "2 Re at 2.84, 1 Re at 2.85", "height_over_the_clean_slab's_outermost_atom_A": 2.35, "most_displaced_atom_of_the_slab": "Re, by 0.06 Å", "adatom's_Bader_charge_e": 0.34, "adatom's_Hirshfeld_moment_muB": 0.0, "change_in_the_work_function_eV": -0.42, "atoms_around_the_adatom_A": "In 0.00 0.00 0.00; Re 0.00 -1.64 -2.32; Re 1.42 0.82 -2.32; Re -1.42 0.82 -2.32; Re 2.74 -1.58 -2.36; Re -2.74 -1.58 -2.36; Re 0.00 3.17 -2.36"}, "saddle of the hop": {"energy_over_the_lowest_site_eV": 0.112, "place": "0.3 Å from a bridge", "nearest_neighbours_A": "2 Re at 2.80, 1 Re at 3.18", "height_over_the_clean_slab's_outermost_atom_A": 2.42, "most_displaced_atom_of_the_slab": "Re, by 0.05 Å", "adatom's_Bader_charge_e": 0.35, "adatom's_Hirshfeld_moment_muB": 0.0, "change_in_the_work_function_eV": -0.41, "adatom's_rough_share_of_the_motion_along_the_path": 0.98, "atoms_around_the_adatom_A": "In 0.00 0.00 0.00; Re 0.45 1.38 -2.40; Re -0.97 -1.08 -2.40; Re 1.81 -1.04 -2.40; Re -2.32 1.34 -2.39; Re 3.18 1.34 -2.41; Re 0.43 -3.43 -2.41"}, "other site 1": {"energy_over_the_lowest_site_eV": 0.097, "place": "an hcp hollow (above an atom of the second layer)", "nearest_neighbours_A": "3 Re at 2.87", "height_over_the_clean_slab's_outermost_atom_A": 2.39, "most_displaced_atom_of_the_slab": "Re, by 0.04 Å", "adatom's_Bader_charge_e": 0.34, "adatom's_Hirshfeld_moment_muB": 0.0, "change_in_the_work_function_eV": -0.39, "atoms_around_the_adatom_A": "In 0.00 0.00 0.00; Re 1.40 -0.81 -2.37; Re -1.41 -0.80 -2.37; Re -0.01 1.62 -2.37; Re -0.01 -3.17 -2.38; Re 2.74 1.59 -2.38; Re -2.75 1.59 -2.38"}}, "clean_surface": {"work_function_eV": {"r²SCAN+rVV10": 5.11, "PBEsol": 5.07, "RPBE": 4.8}, "top_layer's_d_band_centre_from_the_Fermi_level_eV": {"r²SCAN+rVV10": {"Re": -0.39}}}, "free_atom": {"moment_muB": {"r²SCAN+rVV10": 1.0, "PBEsol": 1.0, "RPBE": 1.0}}, "run_times": ["r²SCAN+rVV10 relaxation of a bulk metal in the DFT code (2 atoms): 15 s on 8 vCPUs (AMD EPYC).", "r²SCAN+rVV10 relaxation of a clean slab (64 atoms): 492 s on 16 vCPUs (AMD EPYC).", "search for sites and paths on the learned potential PET-MAD-S v1.6.0 (65 atoms): 174 s on 8 vCPUs (Intel Xeon).", "r²SCAN+rVV10 single points that steer the search in the DFT code, 2 runs (65 atoms): 12 to 17 s each on one H100.", "search for sites and paths on the learned potential PET-OMAD-S v1.0.0, corrected to the DFT points so far, 3 runs (65 atoms): 66 to 223 s each on 8 vCPUs (Intel Xeon).", "r²SCAN+rVV10 points that settle a minimum, and its search for lower states, in the DFT code, 2 runs (65 atoms): 40 to 43 s each on one H100.", "r²SCAN+rVV10 points that settle a saddle, and its search for lower states, in the DFT code (65 atoms): 43 s on one H100.", "r²SCAN+rVV10 single point of a clean slab, with the search for lower states, in the DFT code (64 atoms): 367 s on 16 vCPUs (AMD EPYC).", "r²SCAN+rVV10 states of a free atom in the DFT code (1 atoms): 169 s on 8 vCPUs (AMD EPYC).", "r²SCAN+rVV10 single points for the adatom's vibrations in the DFT code, 2 runs (65 atoms): 19 to 22 s each on one H100.", "PBEsol relaxation of a bulk metal in the DFT code (2 atoms): 9 s on 8 vCPUs (AMD EPYC).", "PBEsol relaxation of a clean slab, 2 runs (64 atoms): 19 to 189 s each on 16 vCPUs (AMD EPYC).", "PBEsol single point of a clean slab, with the search for lower states, in the DFT code (64 atoms): 184 s on 16 vCPUs (AMD EPYC).", "PBEsol states of a free atom in the DFT code (1 atoms): 49 s on 8 vCPUs (AMD EPYC).", "PBEsol points that settle a minimum, and its search for lower states, in the DFT code, 2 runs (65 atoms): 23 to 29 s each on one H100.", "PBEsol points that settle a saddle, and its search for lower states, in the DFT code (65 atoms): 32 s on one H100.", "RPBE relaxation of a bulk metal in the DFT code (2 atoms): 8 s on 8 vCPUs (AMD EPYC).", "RPBE relaxation of a clean slab, 2 runs (64 atoms): 14 to 177 s each on 16 vCPUs (AMD EPYC).", "RPBE single point of a clean slab, with the search for lower states, in the DFT code (64 atoms): 188 s on 16 vCPUs (AMD EPYC).", "RPBE states of a free atom in the DFT code (1 atoms): 86 s on 8 vCPUs (AMD EPYC).", "RPBE points that settle a minimum, and its search for lower states, in the DFT code, 2 runs (65 atoms): 30 s each on one H100.", "RPBE points that settle a saddle, and its search for lower states, in the DFT code (65 atoms): 31 s on one H100."]}